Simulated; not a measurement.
{"formula": "Cu(HSeO3)2", "space_group": "P2_1/c", "property": "band gap", "method": {"name": "HSE06, without phonons or spin–orbit coupling", "program": "dft", "known_error": "In our tests on nine magnetic oxides of copper, HSE06's gap was always wider than the measured one, by 1.4 eV on average."}, "notes": ["Whether the gap is direct is judged in the zone of the magnetic cell, which is twice as large as the crystal's primitive cell and folds its bands.", "Excitations within a partly filled d shell can absorb light far below this gap.", "The remaining notes are on the crystal's structure and ground state.", "r²SCAN can choose the wrong magnetic order, or give one to a crystal that really has none."], "values": {"band_gap_eV": 4.29, "gap_type": "indirect", "least_direct_gap_eV": 4.34, "sizes_of_the_largest_moments_within_atomic_spheres_μB": {"Cu": 0.76}}, "structure": {"cell": {"a": 5.855, "b": 7.327, "c": 8.584, "beta": 131.21}, "sites": [["Cu", "2a", 0, 0, 0], ["H", "4e", 0.0722, 0.0961, 0.6662], ["Se", "4e", 0.3628, 0.6669, 0.2857], ["O", "4e", 0.0809, 0.7375, 0.0375], ["O", "4e", 0.1657, 0.0167, 0.7898], ["O", "4e", 0.4205, 0.0498, 0.2433]], "relaxed_in": "r²SCAN", "starting_structure": "a calculated one from the Materials Project"}, "ground_state": {"method": "r²SCAN", "program": "dft", "energy_above_hull_meV_per_atom": 0, "band_gap_eV": 1.91, "magnetic_order": "antiferromagnetic"}, "run_times": {"this_property": ["HSE06 single point with band energies (44 atoms, 18 k-points, bands at 6 k-points, spin-polarised): 2.6 min on 32 vCPUs (AMD EPYC)."]}}